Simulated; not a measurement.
{"formula": "Ag2O3", "space_group": "Fdd2", "property": "orbital make-up of the electronic states", "method": {"name": "r²SCAN, with Löwdin's projections of the states", "program": "our DFT code", "known_error": "In our tests on 61 crystals, our DFT code and VASP agreed within 0.05 eV on a centre and 1 point on a share nine times in ten, but another choice of orbitals often changes a share by 10 to 60% of itself, and typically moves a centre by 0.1 eV, or by 0.3 for an early metal's d and 0.7 for a metal's p."}, "notes": ["Our DFT code projects the states on free atoms' orbitals, made orthogonal by Löwdin's method, and our own script averages over energy, so counts and shares are approximate.", "A shell's centre is the mean energy of the middle 80% of its filled states, over all its element's atoms, and its marks are the means around their 10% and 90% points. Its count includes its share of the bonds, so a formally empty shell has one too.", "What a shell has below the lowest energy that is counted, as in the 2s bands of N, O and F, is left out, so its count can be short.", "Energies are from the valence-band top, and states are counted down to −12 eV. A shell may have gaps between its marks, so its centre is a mean and needn't be a level. Weight in a distant band can pull a mark far out, and the centre too.", "The shares of the highest filled and the lowest empty state are means over any states that are degenerate with them. Those within 0.3 eV can differ, since a flatter band nearby can outweigh that state.", "The rest of the states lies in shells that aren't named, such as most elements' outer s, or in no orbital, as between the atoms. Most metals' empty p shells aren't projected on, so their neighbours' counts and shares take in part of that weight.", "The remaining notes are on the crystal's structure and ground state.", "In our tests on oxides and fluorides of Cu or Ag that is beyond divalent, the gap in r²SCAN was typically 45 to 65% narrower than HSE06's, which may itself be too wide."], "structure": {"cell": {"a": 10.497, "b": 12.904, "c": 3.694}, "sites": [["Ag", "16b", 0.1175, 0.2035, 0], ["O", "8a", 0, 0, 0.0864], ["O", "16b", 0.0173, 0.3323, 0.1198]], "relaxed_in": "r²SCAN", "starting_structure": "a measured one from the Crystallography Open Database"}, "values": {"filled_shells": {"Ag 4d": {"electrons_per_atom": 9.1, "centre_eV": -3.93, "lower_mark_eV": -6.2, "upper_mark_eV": -1.4}, "O 2p": {"electrons_per_atom": 4.9, "centre_eV": -2.76, "lower_mark_eV": -6.1, "upper_mark_eV": -0.4}}, "shares_within_0.3_eV_of_the_valence_band_top_percent": {"O 2p": 82, "Ag 4d": 17, "the rest": 2}, "shares_within_0.3_eV_of_the_conduction_band_bottom_percent": {"O 2p": 53, "Ag 4d": 39, "the rest": 8}, "shares_of_the_highest_filled_state_percent": {"O 2p": 80, "Ag 4d": 18, "the rest": 1}, "shares_of_the_lowest_empty_state_percent": {"O 2p": 50, "Ag 4d": 40, "the rest": 9}}, "ground_state": {"method": "r²SCAN", "program": "our DFT code", "energy_above_hull_meV_per_atom": 86, "magnetic_order": "none"}, "run_times": {"this_property": ["Our DFT code, r²SCAN single point with density of states (10 atoms, 9×9×9 k-mesh, 17×17×17 k-mesh for the density of states): 35 s on 16 vCPUs (AMD EPYC)."]}}